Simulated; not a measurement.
{"formula": "SrPdGa", "space_group": "P2_1/c", "property": "electric field gradients and quadrupole couplings", "method": {"name": "r²SCAN", "program": "our DFT code", "known_error": "In our tests on 74 crystals, 83 quadrupole couplings of various elements lay typically 10% from the measured ones, and within 25% four times in five, though small ones can be far off."}, "notes": ["The gradients are for atoms at rest. Vzz is the tensor's principal value of largest size. A coupling is the size of eQVzz/h, for the isotope's tabulated quadrupole moment Q (Stone, IAEA, INDC(NDS)-0833, 2021).", "The gradient at Pd is what is left of large parts that cancel. In our repeats of gradients over 0.3 × 10²¹ V/m² that passed our other checks, our DFT code's and VASP's sizes differed by over a quarter at 3 of 36 sites of Pd and 12 of 55 of Pt."], "caution": "Some of these results are doubtful; see the notes after them.", "structure": {"cell": {"a": 6.191, "b": 6.283, "c": 8.12, "beta": 115.52}, "sites": [["Sr", "4e", 0.2048, 0.1433, 0.3844], ["Pd", "4e", 0.3896, 0.6048, 0.3107], ["Ga", "4e", 0.2479, 0.6387, 0.5542]], "relaxed_in": "r²SCAN", "starting_structure": "a guess, made by putting other elements into another crystal's structure, and relaxing or resizing it with learned potentials"}, "values": {"sites": {"Sr": {"Vzz_1e21_V_per_m2": -2.32, "asymmetry": 0.87, "isotope": "87Sr", "quadrupole_coupling_size_MHz": 17.1, "highest_NQR_line_MHz": 2.67}, "Pd": {"Vzz_1e21_V_per_m2": 7.32, "asymmetry": 0.84, "isotope": "105Pd", "quadrupole_coupling_size_MHz": 117, "highest_NQR_line_MHz": 31.7}, "Ga": {"Vzz_1e21_V_per_m2": -6.17, "asymmetry": 0.91, "Vzz_axis": "at 22° to its shortest bond (to Pd)", "isotope": "69Ga", "quadrupole_coupling_size_MHz": 25.5, "highest_NQR_line_MHz": 14.4}}}, "ground_state": {"method": "r²SCAN", "program": "our DFT code", "energy_above_hull_meV_per_atom": 0, "magnetic_order": "none"}, "notes_on_the_results": {"notes": ["By Löwdin's projections, Ga's p orbital along the axis of Vzz holds 0.81 electrons, and the two across it 0.74 each on average. These counts move charge from anions to cations, so they compare only between sites with like neighbours, and to about 0.03 electron. In our tests an imbalance of under 0.2 electron followed the gradient poorly.", "At Sr and Pd, a coarser mesh of k-points may change the gradient by up to a quarter, or by 0.04 × 10²¹ V/m² where it is small.", "Where the asymmetry is near 1, Vzz's sign and axis say little.", "The remaining notes are on the crystal's structure and ground state.", "Learned potentials relaxed some other structures of this formula and put them higher, and DFT didn't calculate them, so one may still be lower."]}, "run_times": {"this_property": ["Our DFT code, r²SCAN single point with electric field gradients, 2 runs (12 atoms): 18 s (336 k-points) and 26 s (630 k-points) on 16 vCPUs (AMD EPYC).", "Our DFT code, r²SCAN single point (12 atoms, 336 k-points): 24 s on 16 vCPUs (AMD EPYC).", "Together these used 18 vCPU-minutes."]}}